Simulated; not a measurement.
{"formula": "TiNbGe", "space_group": "P-62m", "property": "electric field gradients and quadrupole couplings", "method": {"name": "r²SCAN", "program": "dft", "known_error": "In our tests on 74 crystals, 83 quadrupole couplings of various elements lay typically 10% from the measured ones, and within 25% four times in five, though small ones can be far off."}, "notes": ["The gradients are for atoms at rest. Vzz is the tensor's principal value of largest size. A coupling is the size of eQVzz/h, for the isotope's tabulated quadrupole moment Q (Stone, IAEA, INDC(NDS)-0833, 2021). A site's number counts its element's sites in the structure's order."], "caution": "Some of these results are doubtful; see the notes after them.", "values": {"sites": {"Ti": {"Vzz_1e21_V_per_m2": -1.39, "asymmetry": 0.13, "isotope": "49Ti", "quadrupole_coupling_size_MHz": 8.32, "highest_NQR_line_MHz": 1.78}, "Nb": {"Vzz_1e21_V_per_m2": -3.84, "asymmetry": 0.93, "Vzz_axis": "at right angles to c (towards a neighbouring Ge)", "isotope": "93Nb", "quadrupole_coupling_size_MHz": 29.7, "highest_NQR_line_MHz": 4.59}, "Ge1": {"Vzz_1e21_V_per_m2": -7.0, "asymmetry": 0.0, "isotope": "73Ge", "quadrupole_coupling_size_MHz": 33.2, "highest_NQR_line_MHz": 5.53}, "Ge2": {"Vzz_1e21_V_per_m2": 3.92, "asymmetry": 0.0, "isotope": "73Ge", "quadrupole_coupling_size_MHz": 18.6, "highest_NQR_line_MHz": 3.09}}}, "structure": {"cell": {"a": 6.889, "c": 3.603}, "sites": [["Ti", "3f", 0.2548, 0, 0], ["Nb", "3g", 0.5846, 0, 0.5], ["Ge", "1b", 0, 0, 0.5], ["Ge", "2c", "1/3", "2/3", 0]], "relaxed_in": "r²SCAN", "starting_structure": "a calculated one from the Open Quantum Materials Database"}, "ground_state": {"method": "r²SCAN", "program": "dft", "energy_above_hull_meV_per_atom": 0, "magnetic_order": "none"}, "notes_on_the_results": {"notes": ["By Löwdin's projections, Nb's d orbitals hold 4.45 electrons, and dxy + dx²−y² − (dxz + dyz)/2 − dz² is −0.18, with z along the axis of Vzz. These counts move charge from anions to cations, so they compare only between sites with like neighbours, and to about 0.03 electron. A positive imbalance makes Vzz more positive, but uneven p orbitals, which aren't counted, often outweigh it.", "At Ti, Ge1 and Ge2, a coarser mesh of k-points may change the gradient by up to a quarter, or by 0.04 × 10²¹ V/m² where it is small.", "Where the asymmetry is near 1, Vzz's sign and axis say little."]}, "run_times": {"this_property": ["r²SCAN single point with electric field gradients (9 atoms, 3,312 k-points): 19 s on 16 vCPUs (AMD EPYC).", "r²SCAN single point with electric field gradients (9 atoms, 1,458 k-points): 37 s on 4 vCPUs (AMD EPYC).", "r²SCAN single point (9 atoms, 686 k-points): 29 s on 4 vCPUs (AMD EPYC).", "Together these used 9.5 vCPU-minutes."]}}